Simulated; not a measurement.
{"title": "Selective deposition: binding and first reactions of SiCl₄ [silicon tetrachloride] on bare Ge(100), with buckled dimers (p(2×2))", "notation": "A star marks what is bound to the surface.", "series": [{"series": "Selective deposition: SiCl₄ [silicon tetrachloride] on each surface", "what_changes": "the surface"}, {"series": "Selective deposition: each precursor on bare Ge(100), with buckled dimers (p(2×2))", "what_changes": "the precursor"}], "method": {"slab": "The slab was cut from the bulk crystal, with 7 atomic layers and an H-capped back. The lowest 2 layers and their H are held. For this record DFT relaxed all but the 32 held atoms of the slab's 72 (Ge₅₆H₁₆), in a periodic cell of 11.31 by 11.31 Å at 90° (1.28 nm²) that is 27.5 Å high.", "dft": "Plane-wave PAW DFT, with a cutoff of 510 eV (around which the plane waves fade out), a 2×2 mesh of k-points shifted from Γ by 0.5 and 0.5 of a step, Gaussian smearing of 0.01 eV and a dipole correction. Each gas is one molecule in a box, at the same cutoff. Structures were converged on r²SCAN+rVV10's own forces, to 0.03 eV/Å unless a doubt says otherwise, by our optimiser, in which a learned potential only chooses the next point. Each energy is then a single point with a search for lower electronic states, magnetic ones included. The values in HSE06-D3(BJ), optB88-vdW and rev-vdW-DF2 are such single points on r²SCAN+rVV10's structures, and not those methods' own minima or saddles. ωB97M-V was run only where r²SCAN+rVV10 gives the slab a gap of over 1.2 eV in all the states concerned.", "search_for_poses": "Poses of the whole molecule were proposed by the learned potential PET-MAD-S 1.6.0 and another learned potential, from 208 starts and by brief heating. DFT relaxed 6 of the lowest. The bound state is the lowest that stayed whole, of those and of the reactions' own starts, and a lower one may exist.", "search_for_reactions": "The sorts of reaction were chosen by rule, from the molecule's groups and the face's sites. Each was searched with the potential PET-MAD (PET-MAD-S 1.6, learned from r²SCAN without spin), with D3(BJ) added, from many docked starts at a few sites of each kind and from the lowest poses, by climbing from half-made bonds and by driving them. A second search with a learned potential proposed further paths. DFT followed the likeliest paths of the likeliest sorts, going by their tops and by how firmly their products are held. A product is its own path's, where one was joined, and a lower one may lie at another site. A saddle has a negative curvature in DFT, and was followed down on both sides. No barrier was searched for between the gas, the bound state and a path's own start. A lower path, or another reaction altogether, may exist.", "warnings": "The optimiser's points go through the program's interface for dynamics, which can warn of a trajectory's energy whenever the search jumps to an unrelated structure. A real change of electronic state at a given structure shows against its single point, and is then listed as a doubt.", "states": "All of these are r²SCAN+rVV10's, unless a key names another method. An atom's number is its place in the cell, and a bonded neighbour is any atom within about 1.3 times the sum of the covalent radii, which at a saddle can be a mere contact. Energies count from the surface before the step, with any arriving gas far away. An imaginary wavenumber is from DFT's curvature along a direction that the optimiser's model gave, so its size is a lower limit. Bader's charges are left out where their basins were doubtful, and on a slab with covalent bonds between like atoms, where their signs can mislead. Löwdin's are on another scale, and are too positive by the electrons that their orbitals miss, as their mean shows. A slab's gap and edges are those of the whole thin slab at its k-points, surface states and underside included, so they aren't the material's own. Those points omit Γ, so they can overstate even the slab's gap, and serve only to compare states. Where a molecule has no bound empty level, its LUMO is a state of its box. The dipole is the whole cell's, and is positive where its positive end is on top. Lists of vibrations hold the other atoms still, and so can give a smaller imaginary one. Positions are those of the molecule and the atoms that hold it, with the vacuum along +z."}, "known_errors": ["This method's transition states missed our check against measurements: r²SCAN+rVV10 put 18 of 19, mostly of small molecules on silicon and metals, lower against the gas than experiments do, and was off by 0.38 eV on average (76% of their mean size, or 3.7 decades in a rate at 250 °C), and rev-vdW-DF2 by 0.30 eV (59%). A second check judged r²SCAN+rVV10's mean errors by pass marks that we fixed beforehand. Its measurements are mostly of small molecules, and its desorptions mostly of weakly bound ones, near 200 K. The 55 free-energy barriers to desorption from metals were 22% off, mostly too high, which passes, but is no better than guessing one value for all (rev-vdW-DF2 was 30% off, mostly too low, and misses). Without Au and Ag r²SCAN+rVV10's error is 32%, which would miss. The 31 on bare oxides and graphite were 18% off, which passes (rev-vdW-DF2 was 29% off, and misses). The 20 prefactors of desorption were 1.5 decades off, mostly too high, which only just passes, but is no better than guessing one value for all. The 16 free-energy barriers to a first reaction on metals were 26% off, mostly too low, which misses (rev-vdW-DF2 was 26% off, mostly too low, and misses). The 14 free-energy barriers to a layer's decomposition on metals were 51% off, mostly too high, which misses, and is no better than guessing one value for all (rev-vdW-DF2 was 50% off, and misses). The worst was four times too high, in a perfect layer that left its fragments no free site, and 3 more layers gave no value. The 10 chances that a precursor reacts at a collision were 4.2 decades off, too high in 8, which misses, and is no better than guessing one value for all (rev-vdW-DF2 was 4.0 decades off, too high in 8, and misses). About half of those references are our estimates from the dose that saturates a face, whereas the calculation is for its best site. The 12 chances that H₂ or CH₄ reacts at a collision with a metal were 1.6 decades off, too high in 12, which passes (rev-vdW-DF2 was 1.0 decades off, too high in 10, and passes). The 43 full layers' densities were 27% off, which misses. On metals the outcome was right for 42 of 43 molecules that react on heating, and 18 of 27 that leave whole, which misses. Another 5 of its slowest cases hadn't ended. No rate was checked for a precursor of Mo, Ru or Hf, on a native oxide, or for any precursor on a layer.", "In r²SCAN+rVV10, 39 bound states moved by 0.02 eV on average (1% of the binding), and by 0.2 eV at most. The tops of 34 fastest reactions moved by 0.11 eV (11% of the barrier): four were lower by 0.1 to 0.5 eV, and three were higher, the worst by 0.8 and 1.2 eV. Once a slower reaction's top fell by 0.5 eV, which made it the fastest. Both searches share their potentials and their rules for sites, so they can miss the same path.", "Outside the rates, energies are electronic ones, extrapolated to no smearing, with no zero-point, thermal or entropy terms and no spin–orbit coupling. They hold for this slab and coverage, and the slab's size wasn't varied for this case.", "The face is one ideal slab, without steps, defects or impurities other than any that its description names, and it carries one such molecule in each cell.", "These are calculated steps on ideal slabs, and no forecast of whether or where a film grows, even where the methods agree. A rule that we built on such steps called 22 of 50 published cases of selective deposition rightly (44%), where always saying “no selectivity” gets 25."], "doubts": ["The p(2×2) buckling stands in for the real face's closely related c(4×2).", "Scissions were searched for within a row of dimers. One across the trough between two rows is given only if a pose fell that way, and its top might be lower, as one molecule's was by 0.25 eV."], "binding": {"value": {"quantity": "adsorption energy, which is negative where it binds. With its sign turned it's the barrier to desorption, if none lies in the way of adsorption", "eV": {"r²SCAN+rVV10": -0.44, "HSE06-D3(BJ)": -0.63, "optB88-vdW": -0.52, "rev-vdW-DF2": -0.39}, "agreement": "The slab's 4 methods with dispersion agree on the sign, and span 0.24 eV, or 55% of r²SCAN+rVV10's value."}, "relaxed_poses_above_the_lowest_in_r²SCAN+rVV10_eV": "0.00 (it reacted), 0.17 (it reacted), 1.31, 1.31, 1.32, 1.69. These are the relaxations' own energies, before any search for a lower magnetic state.", "held_by": "no bond or hydrogen bond, going by distances", "shortest_distances_Å": {"its Cl to the face's Ge": 3.37}, "states": {"the surface alone": {"bonded_neighbours_Å": {"Ge52": "Ge44 2.53, Ge45 2.53, Ge49 2.53", "Ge53": "Ge46 2.44, Ge45 2.44, Ge50 2.53"}, "loewdin_charges_e": {"Ge52": -0.09, "Ge53": 0.2, "mean of all atoms": 0.03}, "gap_eV": {"r²SCAN+rVV10": 0.42, "HSE06-D3(BJ)": 0.76}, "band_edges_from_the_vacuum_eV": {"r²SCAN+rVV10": {"highest_filled": -5.0, "lowest_empty": -4.58}, "HSE06-D3(BJ)": {"highest_filled": -5.1, "lowest_empty": -4.34}}, "dipole_e_Å": -0.15}, "the free molecule": {"bonded_neighbours_Å": {"Cl74": "Si73 2.02", "Cl76": "Si73 2.02", "Cl77": "Si73 2.02"}, "loewdin_charges_e": {"Cl74": -0.2, "Cl76": -0.2, "Cl77": -0.2, "mean of all atoms": 0.08}, "homo_lumo_gap_eV": {"r²SCAN+rVV10": 7.08, "HSE06-D3(BJ)": 7.89}}, "the bound molecule": {"bonded_neighbours_Å": {"Ge52": "Ge44 2.52, Ge49 2.53, Ge45 2.53", "Ge53": "Ge45 2.44, Ge46 2.45, Ge50 2.55", "Cl74": "Si73 2.02", "Cl76": "Si73 2.03", "Cl77": "Si73 2.02"}, "loewdin_charges_e": {"Ge52": -0.1, "Ge53": 0.2, "Cl74": -0.19, "Cl76": -0.17, "Cl77": -0.18, "mean of all atoms": 0.03}, "gap_eV": {"r²SCAN+rVV10": 0.43, "HSE06-D3(BJ)": 0.78}, "dipole_e_Å": -0.01}}, "vibrations": {"method": "r²SCAN+rVV10, harmonic, with imaginary wavenumbers written as negative", "moving_atoms": "Cl4Si", "zero_point_energy_less_the_reactants_eV": 0.01, "wavenumbers_per_cm": [618, 605, 589, 414, 218, 215, 214, 148, 144, 48, 37, 29, 24, 18, 12]}, "positions_Å": "Ge44 7.09 1.55 14.04; Ge45 9.74 4.19 14.08; Ge46 12.73 7.22 14.02; Ge49 6.34 4.96 14.82; Ge50 8.93 8.05 15.69; Ge52 8.01 3.26 15.66; Ge53 10.62 6.33 14.85; Si73 11.45 4.13 18.42; Cl74 12.28 3.80 20.23; Cl75 9.67 5.06 18.63; Cl76 12.67 5.34 17.33; Cl77 11.20 2.37 17.46"}, "reactions": [{"sort": "scission of its Si–Cl bond", "equation": "SiCl₄ → SiCl₃* + Cl*", "reacting_bonds": {"where_the_path's_search_began": "with the molecule's Si brought to a Ge atom bonded to three Ge, and its Cl to a Ge atom bonded to three Ge, across the bond between those", "bonds_to_form": ["Si73–Ge56", "Cl76–Ge51"], "bonds_to_break": ["Si73–Cl76"], "bonds_free_to_break_or_stay": ["Ge56–Ge51"]}, "outcome": "One saddle was found on the path.", "doubts": ["Some of these results are doubtful; see the notes after them."], "values": [{"quantity": "barrier, from the bound molecule to the highest saddle", "eV": {"r²SCAN+rVV10": 0.44, "HSE06-D3(BJ)": 0.48, "optB88-vdW": 0.5, "rev-vdW-DF2": 0.45}, "agreement": "The slab's 4 methods with dispersion span 0.06 eV, or 14% of r²SCAN+rVV10's value."}, {"quantity": "energy of the highest saddle, from the reactants apart", "eV": {"r²SCAN+rVV10": 0.01, "HSE06-D3(BJ)": -0.15, "optB88-vdW": -0.03, "rev-vdW-DF2": 0.06}, "agreement": "The slab's 4 methods with dispersion disagree on the sign, and span 0.21 eV."}, {"quantity": "reaction energy with all the products on the surface, from the reactants apart", "eV": {"r²SCAN+rVV10": -1.68, "HSE06-D3(BJ)": -1.94, "optB88-vdW": -1.57, "rev-vdW-DF2": -1.43}, "agreement": "The slab's 4 methods with dispersion agree on the sign, and span 0.51 eV, or 30% of r²SCAN+rVV10's value."}], "notes": ["In the potential, 2 of the 14 paths that were found reached the product with no saddle."], "states": [{"state": "the path's start", "is": "a minimum", "energy_eV": -0.39, "lengths_Å": {"Si73–Ge56": 4.3, "Cl76–Ge51": 3.12, "Si73–Cl76": 2.04, "Ge56–Ge51": 2.56}, "bonded_neighbours_Å": {"Ge51": "Ge43 2.44, Ge44 2.45, Ge56 2.56", "Ge56": "Ge41 2.53, Ge48 2.53, Ge51 2.56", "Si73": "Cl75 2.02, Cl77 2.02, Cl74 2.02, Cl76 2.04", "Cl76": "Si73 2.04"}, "loewdin_charges_e": {"Ge51": 0.19, "Ge56": -0.11, "Si73": 1.17, "Cl76": -0.16, "mean of all atoms": 0.03}, "gap_eV": {"r²SCAN+rVV10": 0.45, "HSE06-D3(BJ)": 0.8}, "dipole_e_Å": 0.04}, {"state": "the saddle", "is": "a saddle", "energy_eV": 0.01, "lengths_Å": {"Si73–Ge56": 3.0, "Cl76–Ge51": 2.64, "Si73–Cl76": 2.13, "Ge56–Ge51": 2.5}, "angles_deg": {"Cl76–Si73–Ge56": 81, "Ge51–Ge56–Si73": 89, "Si73–Cl76–Ge51": 108, "Ge56–Ge51–Cl76": 83}, "imaginary_wavenumber_per_cm": 92, "bonded_neighbours_Å": {"Ge51": "Ge44 2.45, Ge43 2.45, Ge56 2.50, Cl76 2.64", "Ge56": "Ge41 2.49, Ge48 2.49, Ge51 2.50", "Si73": "Cl77 2.05, Cl75 2.05, Cl74 2.06, Cl76 2.13", "Cl76": "Si73 2.13, Ge51 2.64"}, "loewdin_charges_e": {"Ge51": 0.2, "Ge56": -0.12, "Si73": 1.08, "Cl76": -0.11, "mean of all atoms": 0.03}, "gap_eV": {"r²SCAN+rVV10": 0.54, "HSE06-D3(BJ)": 0.89}, "dipole_e_Å": -0.33}, {"state": "the path's end", "is": "a minimum", "energy_eV": -1.68, "lengths_Å": {"Si73–Ge56": 2.38, "Cl76–Ge51": 2.19, "Si73–Cl76": 4.51, "Ge56–Ge51": 2.53}, "bonded_neighbours_Å": {"Ge51": "Cl76 2.19, Ge44 2.47, Ge43 2.47, Ge56 2.53", "Ge56": "Si73 2.38, Ge41 2.45, Ge48 2.45, Ge51 2.53", "Si73": "Cl74 2.03, Cl75 2.06, Cl77 2.06, Ge56 2.38", "Cl76": "Ge51 2.19"}, "loewdin_charges_e": {"Ge51": 0.31, "Ge56": -0.06, "Si73": 0.94, "Cl76": -0.26, "mean of all atoms": 0.03}, "gap_eV": {"r²SCAN+rVV10": 0.58, "HSE06-D3(BJ)": 0.94}, "dipole_e_Å": -0.43}], "vibrations_at_its_top": {"method": "r²SCAN+rVV10, harmonic, with imaginary wavenumbers written as negative", "moving_atoms": "Cl4Ge2Si", "zero_point_energy_less_the_reactants_eV": -0.0, "wavenumbers_per_cm": [595, 522, 491, 349, 239, 235, 220, 217, 209, 189, 168, 145, 136, 106, 95, 75, 65, 28, 26, 13, -91]}, "positions_Å": {"the saddle": "Ge41 4.24 4.12 14.04; Ge43 4.08 -1.47 14.04; Ge44 7.13 1.58 14.04; Ge48 1.53 1.41 14.04; Ge51 5.04 0.62 14.87; Ge56 3.33 2.33 15.51; Si73 3.95 1.77 18.39; Cl74 4.46 1.31 20.33; Cl75 4.51 3.73 18.32; Cl76 5.29 0.39 17.49; Cl77 1.98 1.21 18.38", "the path's end": "Ge41 4.31 4.16 13.95; Ge43 4.07 -1.42 14.05; Ge44 7.08 1.59 14.05; Ge48 1.49 1.35 13.95; Ge51 5.17 0.49 15.16; Ge56 3.39 2.27 15.21; Si73 2.51 3.16 17.23; Cl74 3.24 2.30 18.92; Cl75 2.88 5.18 17.31; Cl76 5.70 -0.02 17.23; Cl77 0.46 2.95 17.23"}, "notes_on_the_results": {"doubts": ["Another proposed path, which might be lower, came to nothing in DFT. It reacted in another way first."]}}, {"sort": "a reaction in which its Si–Cl bond parts", "equation": "SiCl₄ → SiCl₃* + Cl*", "reacting_bonds": {"where_the_product's_search_began": "as in a pose that reacted while it was relaxed", "bonds_to_form": ["Cl76–Ge51", "Si73–Ge56"], "bonds_to_break": ["Si73–Cl76"]}, "outcome": "No path for this step was found, so the barrier is unknown. The search ended thus: “It reacted in another way first.” The product is the lowest that a separate search with the potential found, relaxed by DFT.", "values": [{"quantity": "reaction energy with all the products on the surface, from the reactants apart", "eV": {"r²SCAN+rVV10": -1.75, "HSE06-D3(BJ)": -2.0, "optB88-vdW": -1.63, "rev-vdW-DF2": -1.49}, "agreement": "The slab's 4 methods with dispersion agree on the sign, and span 0.51 eV, or 29% of r²SCAN+rVV10's value."}], "states": [{"state": "the surface after the step", "is": "a minimum", "energy_eV": -1.75, "lengths_Å": {"Cl76–Ge51": 2.19, "Si73–Ge56": 2.35, "Si73–Cl76": 4.08}, "bonded_neighbours_Å": {"Ge51": "Cl76 2.19, Ge43 2.46, Ge44 2.46, Ge56 2.51", "Ge56": "Si73 2.35, Ge41 2.45, Ge48 2.45, Ge51 2.51", "Si73": "Cl74 2.04, Cl77 2.04, Cl75 2.06, Ge56 2.35", "Cl76": "Ge51 2.19"}, "loewdin_charges_e": {"Ge51": 0.31, "Ge56": -0.06, "Si73": 0.95, "Cl76": -0.26, "mean of all atoms": 0.03}, "gap_eV": {"r²SCAN+rVV10": 0.6, "HSE06-D3(BJ)": 0.96}, "band_edges_from_the_vacuum_eV": {"r²SCAN+rVV10": {"highest_filled": -5.44, "lowest_empty": -4.84}, "HSE06-D3(BJ)": {"highest_filled": -5.6, "lowest_empty": -4.64}}, "dipole_e_Å": -0.45}]}], "rates": {"about": "Rates are by transition-state theory, from each named method's energies on r²SCAN+rVV10's structures, with a value for each temperature. The spread is the range of the methods' logarithms. rev-vdW-DF2 and optB88-vdW are close kin, so their agreement shows little. Gases are ideal, with their translation, rigid rotation, symmetry number and spin. Calculated vibrations are r²SCAN+rVV10's harmonic ones, of the whole molecule and of the surface's light atoms that it engages. A small imaginary one counts as real, and any under 50 cm⁻¹ is raised to that. Every site is taken to cover 0.2 nm², to match the calculated one, to ignore its neighbours and to trap each molecule that strikes it while it's empty. Desorption follows from that by detailed balance. “At once” marks a constant over kT/h, about 10¹³ s⁻¹, where this theory fails and no spread is given. A reaction's rate is how fast an unreacted site is converted for good, if that were its only reaction. A product can fall back until its by-product leaves, or until a further step uses it up, which is assumed to take a second. Only the time that a site spends unreacted is counted, so a rate can exceed that step's. The rate includes the wait for a molecule, so it can't exceed the collisions, and methods that all reach that limit may still differ on the barrier. Tunnelling, other conformers and a weakly bound molecule's free gliding are left out, so the spread isn't the whole error. These are single steps on an ideal face, and not rates of growth.", "celsius": [150, 250, 350, 450], "gas_pressure_Pa": 10, "log10_collisions_with_a_site_per_second": [4.3, 4.2, 4.2, 4.2], "the_whole_molecule": {"vibrations": "calculated", "entropy_of_adsorption_J_per_mol_K_at_250_C_and_1_bar": -144, "desorption": {"log10_prefactor_per_second_at_250_C": 15.6, "arrhenius_activation_energy_eV_at_250_C": {"r²SCAN+rVV10": 0.32, "rev-vdW-DF2": 0.28, "optB88-vdW": 0.41, "HSE06-D3(BJ)": 0.52}, "log10_rate_constant_per_second": {"r²SCAN+rVV10": [11.7, 12.5, 12.9, "at once"], "rev-vdW-DF2": [12.3, 12.9, "at once", "at once"], "optB88-vdW": [10.6, 11.6, 12.2, 12.7], "HSE06-D3(BJ)": [9.3, 10.5, 11.3, 11.9], "spread": [3.0, 2.4, null, null]}}, "log10_share_of_sites_taken_if_it_did_not_react": {"r²SCAN+rVV10": [-7.4, -8.2, -8.7, -9.1], "rev-vdW-DF2": [-8.0, -8.7, -9.1, -9.4], "optB88-vdW": [-6.3, -7.4, -8.0, -8.5], "HSE06-D3(BJ)": [-5.0, -6.3, -7.1, -7.7], "spread": [3.0, 2.4, 2.0, 1.7]}}, "reactions": [{"equation": "SiCl₄ → SiCl₃* + Cl*", "vibrations": "calculated", "over_its_transition_state_from_the_bound_molecule": {"log10_prefactor_per_second_at_250_C": 11.9, "arrhenius_activation_energy_eV_at_250_C": {"r²SCAN+rVV10": 0.44, "rev-vdW-DF2": 0.44, "optB88-vdW": 0.49, "HSE06-D3(BJ)": 0.48}, "log10_rate_constant_per_second": {"r²SCAN+rVV10": [6.7, 7.7, 8.4, 8.9], "rev-vdW-DF2": [6.7, 7.7, 8.4, 8.9], "optB88-vdW": [6.1, 7.2, 8.0, 8.5], "HSE06-D3(BJ)": [6.3, 7.3, 8.1, 8.6], "spread": [0.6, 0.5, 0.4, 0.4]}}, "log10_reverse_rate_constant_per_second": {"r²SCAN+rVV10": [-8.1, -4.2, -1.6, 0.3], "rev-vdW-DF2": [-5.7, -2.3, 0.0, 1.7], "optB88-vdW": [-6.4, -2.8, -0.5, 1.3], "HSE06-D3(BJ)": [-9.3, -5.2, -2.4, -0.4], "spread": [3.6, 2.9, 2.4, 2.1]}, "log10_chance_that_a_colliding_molecule_reacts_before_it_leaves": {"r²SCAN+rVV10": [-5.0, -4.7, -4.6, -4.8], "rev-vdW-DF2": [-5.6, -5.2, -5.3, -6.4], "optB88-vdW": [-4.6, -4.4, -4.4, -5.4], "HSE06-D3(BJ)": [-3.1, -3.2, -3.3, -3.4], "spread": [2.5, 2.0, 2.0, 3.0]}, "log10_rate_per_site_per_second_if_it_were_the_only_reaction": {"r²SCAN+rVV10": [-0.7, -0.5, -0.3, -0.7], "rev-vdW-DF2": [-1.3, -1.0, -1.1, -2.2], "optB88-vdW": [-0.3, -0.2, -0.2, -1.3], "HSE06-D3(BJ)": [1.2, 1.1, 1.0, 0.8], "spread": [2.5, 2.1, 2.1, 3.0]}}, {"equation": "SiCl₄ → SiCl₃* + Cl*", "note": "No path was found, so it has no rate."}]}, "run_times": ["placing of the adsorbate's starts, by geometry alone: 2 s on 4 vCPUs (AMD EPYC).", "relaxations with a learned potential, and not DFT, 2 runs (77 atoms): 2 to 19 s each on one shared H100.", "anneals by molecular dynamics, and relaxations with a learned potential, and not DFT, 3 runs (77 atoms): 23 to 45 s each on one shared H100.", "search for poses with the learned potential PET-MAD-S 1.6.0 and D3 (77 atoms): 659 s on 16 vCPUs (Intel Xeon).", "r²SCAN+rVV10 relaxation, with the learned potential PET-MAD choosing the steps, 11 runs (72 to 77 atoms): 61 to 568 s each on 16 vCPUs (AMD EPYC, Intel Xeon).", "r²SCAN+rVV10 single point, with a search for lower electronic states, 10 runs (72 to 77 atoms): 131 to 547 s each on 16 vCPUs (AMD EPYC, Intel Xeon).", "r²SCAN+rVV10 relaxation of a molecule in the DFT code, with the learned potential PET-MAD choosing the steps (5 atoms): 15 s on 8 vCPUs (AMD EPYC).", "r²SCAN+rVV10 single point of a molecule in the DFT code, with a search for lower electronic states (5 atoms): 18 s on 8 vCPUs (AMD EPYC).", "search for the step's paths with the learned potential PET-MAD and D3(BJ) (77 atoms): 1,886 s on 16 vCPUs (Intel Xeon).", "first guesses at the step's saddles with the learned potential PET-MAD and D3(BJ) (77 atoms): 221 s on 16 vCPUs (AMD EPYC).", "searches for saddles and their ends with a learned potential, and not DFT, 3 runs (77 atoms): 2 to 157 s each on one shared H100.", "turning groups about their bonds, with no energies: 2 s on 4 vCPUs (AMD EPYC).", "checks of the proposed structures with the learned potential PET-MAD and D3(BJ) (77 atoms): 126 s on 8 vCPUs (AMD EPYC).", "r²SCAN+rVV10 search for saddles and their ends in the DFT code, with the learned potential PET-MAD choosing the steps, 2 runs (77 atoms): 2,247 to 2,976 s each on 32 vCPUs (AMD EPYC, Intel Xeon).", "rev-vdW-DF2 single point of a molecule in the DFT code, with a search for lower electronic states (5 atoms): 26 s on 8 vCPUs (AMD EPYC).", "optB88-vdW single point of a molecule in the DFT code, with a search for lower electronic states (5 atoms): 21 s on 8 vCPUs (AMD EPYC).", "HSE06-D3(BJ) single point of a molecule in the DFT code, with a search for lower electronic states (5 atoms): 29 s on 8 vCPUs (AMD EPYC).", "rev-vdW-DF2 single point, with a search for lower electronic states, 4 runs (72 to 77 atoms): 114 to 564 s each on 16 vCPUs (AMD EPYC, Intel Xeon).", "optB88-vdW single point, with a search for lower electronic states, 4 runs (72 to 77 atoms): 111 to 170 s each on 16 vCPUs (AMD EPYC, Intel Xeon).", "HSE06-D3(BJ) single point, with a search for lower electronic states, 4 runs (72 to 77 atoms): 605 to 1,510 s each on 16 vCPUs (AMD EPYC, Intel Xeon).", "rev-vdW-DF2 single points on 3 structures in the DFT code, with a search for lower electronic states (77 atoms): 384 s on 16 vCPUs (AMD EPYC).", "optB88-vdW single points on 3 structures in the DFT code, with a search for lower electronic states (77 atoms): 383 s on 16 vCPUs (AMD EPYC).", "HSE06-D3(BJ) single points on 3 structures in the DFT code, with a search for lower electronic states (77 atoms): 3,361 s on 16 vCPUs (Intel Xeon).", "r²SCAN+rVV10 search near a path's top in the DFT code, with the learned potential PET-MAD choosing the steps (77 atoms): 282 s on 16 vCPUs (Intel Xeon).", "r²SCAN+rVV10 force constants by finite differences in the DFT code, 5 runs (72 to 77 atoms): 328 to 1,587 s each on 16 vCPUs (AMD EPYC, Intel Xeon).", "r²SCAN+rVV10 force constants by finite differences in the DFT code (5 atoms): 88 s on 8 vCPUs (AMD EPYC)."]}